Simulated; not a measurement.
{"formula": "K2MnP2O7", "space_group": "P2_1/c", "property": "band gap and magnetic moments under pressure", "method": {"name": "r²SCAN+U (U = 1.7 eV on Mn), from cells of slightly less and more volume with the shape and atoms relaxed, at 0 K", "program": "dft", "known_error": "In our tests of r²SCAN on nine mostly stiff crystals without moments, the gap's dE/d ln V was on average 1.0 eV from the measured one and its dE/dP 7 meV per GPa, though a soft crystal's error per GPa can be many times that, and those tests say nothing of a magnet's slopes."}, "notes": ["The remaining notes are on the crystal's structure and ground state.", "In our tests on oxides of divalent Mn or Ni, the gap in r²SCAN with a U was mostly too narrow, by up to 1.8 eV.", "r²SCAN+U can choose the wrong magnetic order, or give one to a crystal that really has none."], "caution": "Some of these results are doubtful; see the notes after them.", "values": {"gap_slope_with_pressure_meV_per_GPa": -15.6, "gap_slope_with_log_volume_eV": 0.94, "least_direct_gap_slope_with_log_volume_eV": 0.9, "log_moment_slope_with_log_volume": 0.01, "hydrostatic_bulk_modulus_GPa": 60.1}, "structure": {"cell": {"a": 9.573, "b": 5.532, "c": 13.832, "beta": 117.54}, "sites": [["K", "4e", 0.0063, 0.2318, 0.1352], ["K", "4e", 0.4643, 0.2249, 0.322], ["Mn", "4e", 0.2683, 0.2409, 0.5196], ["P", "4e", 0.1687, 0.7405, 0.1388], ["P", "4e", 0.3277, 0.7224, 0.3799], ["O", "4e", 0.0086, 0.2299, 0.4314], ["O", "4e", 0.1854, 0.7004, 0.7598], ["O", "4e", 0.2455, 0.5449, 0.614], ["O", "4e", 0.2508, 0.5011, 0.146], ["O", "4e", 0.283, 0.0311, 0.8984], ["O", "4e", 0.3127, 0.5898, 0.9539], ["O", "4e", 0.4789, 0.7322, 0.3699]], "relaxed_in": "r²SCAN+U (U = 1.7 eV on Mn)", "starting_structure": "a calculated one from the Materials Project"}, "ground_state": {"method": "r²SCAN+U", "program": "dft", "energy_above_hull_meV_per_atom": 0, "band_gap_eV": 4.77, "magnetic_order": "antiferromagnetic"}, "notes_on_the_results": {"notes": ["With 2% less and more volume (steps of 0.02 in ln V), and the shape and atoms relaxed, in the same magnetic order, the pressure changes by +1.25 and −1.15 GPa, which is a bulk modulus of 60.1 GPa. Each 1% of volume changes a by 0.23%, b by 0.36% and c by 0.32%, and the angles too.", "The r²SCAN+U gap changes by −20 meV when squeezed and by +17 meV when stretched, so dE/d ln V is 0.94 eV and dE/dP is −15.6 meV per GPa.", "The least direct gap changes by −19 meV when squeezed and by +17 meV when stretched, so its dE/d ln V is 0.90 eV and its dE/dP is −15.0 meV per GPa.", "The integral of the spin density's size, which is 0.42 μB per atom, changes by −0.03% when squeezed and by +0.03% when stretched, so d ln m/d ln V is 0.01.", "A slope of under 1 eV in the volume is within the method's error, so even its sign is unsure."]}, "run_times": {"this_property": ["r²SCAN+U relaxation in a fixed cell, 7 runs (48 atoms, 60 k-points, spin-polarised): from 2.6 min (5 steps) to 5.9 min (6 steps) on 16 vCPUs, summing to 30 min.", "r²SCAN+U single point with band energies, 3 runs (48 atoms, 60 k-points, bands at 27 k-points, spin-polarised): 73 s to 1.8 min each on 16 vCPUs (AMD EPYC), summing to 4.6 min.", "Together these used 9.1 vCPU-hours."]}}